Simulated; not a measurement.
{"formula": "LiNiH3", "space_group": "Pm-3m", "property": "optical response and colour of a metal", "method": {"name": "r²SCAN", "program": "dft", "known_error": "In our tests on 21 metals, its reflectance near 633 nm missed the measured one by 4 percentage points in the median, but by 19 to 28 in copper, TiN and AuAl₂, and in an earlier test by 38 in VN."}, "notes": ["The spectrum is that of independent particles, without local fields or spin–orbit coupling. The free electrons' damping isn't calculated, but taken as 0.1 eV. The transitions between bands are smeared by 0.1 eV, and their lifetimes, which would smooth peaks and dips, are left out.", "A reflectance is a flat surface's at normal incidence, and the colour is that of its mirror reflection in daylight. They and ε are means over polarisations. The film is free-standing and has that mean ε, and the sunlight is AM1.5G. The sphere is far smaller than the wavelength, and a value for a range is a mean over photon energy.", "The lowest plasmon is taken as the first energy at which ε₁ rises through zero with an ε₂ under 2, or under 5 if that zero is sharp. The strongest peak of energy loss can lie far higher."], "structure": {"cell": {"a": 3.216}, "sites": [["Li", "1a", 0, 0, 0], ["Ni", "1b", 0.5, 0.5, 0.5], ["H", "3c", 0, 0.5, 0.5]], "relaxed_in": "r²SCAN", "starting_structure": "a calculated one from the Materials Cloud three-dimensional crystals database, as copied in the data set Massive Atomic Diversity"}, "values": {"unscreened_plasma_energy_of_free_electrons_eV": 6.27, "lowest_plasmon_eV": 4.05, "interband_onset_eV": null, "width_of_clear_window_above_plasmon_eV": 0.88, "reflectance_percent": {"450 nm": 76, "550 nm": 77, "633 nm": 71, "650 nm": 67}, "permittivity_at_633_nm": {"ε1": -14, "ε2": 16}, "interband_ε2": {"0.5 eV": 5.5, "0.75 eV": 6.0, "1 eV": 6.7, "1.25 eV": 8.1, "1.5 eV": 11, "2 eV": 13, "3 eV": 1.7, "5 eV": 1.3}, "plasmonic_quality_−ε1/ε2_at_633_nm": 0.87, "colour_CIELAB": {"L*": 90, "a*": -3, "b*": 0, "C*": 3}, "sunlight_absorbed_by_an_opaque_piece_percent": 27, "daylight_through_a_10_nm_film_percent": 40, "absorption_of_a_small_sphere_in_water_um2_per_um3": {"400 to 700 nm": 47, "700 to 1350 nm": 7.9}, "mean_interband_ε2_from_800_to_2500_nm": 7.4}, "ground_state": {"method": "r²SCAN", "program": "dft", "energy_above_hull_meV_per_atom": 0, "magnetic_order": "none"}, "notes_on_the_results": {"notes": ["With the transitions between bands, the lowest plasmon lies at 4.05 eV, where the mean ε₁ rises through zero and ε₂, with the free electrons' part, is 0.59.", "Up to 8 eV, the mean ε₂ of the transitions between bands has local peaks of 18 at 1.8 eV and 4.8 at 5.6 eV. It is already over 1 at 0.3 eV, the lowest energy that is looked at, so no onset is given. But it falls under 1 higher up. Counting only energies below 5 eV, it stays there longest from 3.45 eV, and that stretch ends at 4.93 eV. It stays under 1 from the plasmon up to 4.93 eV, which is a clear window of 0.88 eV.", "Between 0.5 and 5 eV, a small sphere of it in water absorbs with its most prominent peak at 3.22 eV, where its cross-section for each volume is 221 μm² per μm³ and ε is −3.2 + 1.5i. The sphere's plasmon needs ε₁ near −3.5 and a small ε₂."]}, "run_times": {"this_property": ["r²SCAN single point with independent-particle optics (5 atoms, 2,048 k-points, 19 empty bands): 28 s on 4 vCPUs (AMD EPYC)."]}}